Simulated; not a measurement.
{"formula": "CaFe4(PO4)4", "space_group": "P1", "property": "orbital make-up of the electronic states", "method": {"name": "r²SCAN+U (U = 2.5 eV on Fe), with Löwdin's projections of the states", "program": "our DFT code", "known_error": "In our tests on eleven compounds of Cr to Ni, VASP's U, which acts on other orbitals than our DFT code's, gave the d states 1 to 9 points more of the valence edge, in one made the lowest empty state another band's, and moved the d states' centre up by up to 0.4 eV and the anion's p down by up to 0.6 in the five where those were compared, while another choice of orbitals often changes a share by 10 to 60% of itself."}, "notes": ["Our DFT code projects the states on free atoms' orbitals, made orthogonal by Löwdin's method, and our own script averages over energy, so counts and shares are approximate.", "A shell's centre is the mean energy of the middle 80% of its filled states, over all its element's atoms, and its marks are the means around their 10% and 90% points. Its count includes its share of the bonds, so a formally empty shell has one too.", "What a shell has below the lowest energy that is counted, as in the 2s bands of N, O and F, is left out, so its count can be short.", "Energies are from the valence-band top, and states are counted down to −12 eV. A shell may have gaps between its marks, so its centre is a mean and needn't be a level. Weight in a distant band can pull a mark far out, and the centre too.", "The U lowers the filled states of the shell that it acts on and raises the empty ones, so these figures depend on its size.", "The shares of the highest filled and the lowest empty state are means over any states that are degenerate with them. Those within 0.3 eV can differ, since a flatter band nearby can outweigh that state.", "The rest of the states lies in shells that aren't named, such as most elements' outer s, or in no orbital, as between the atoms. Most metals' empty p shells aren't projected on, so their neighbours' counts and shares take in part of that weight.", "The empty d shell of Ca is projected on for the shares, and not for the counts.", "The d shell of Ca is wide enough to take in part of the neighbours' states, so its weight in the filled states can be too high.", "The remaining notes are on the crystal's structure and ground state.", "In our tests on oxides, the gap in r²SCAN with a U missed measured ones by 0.5 eV on average, and was about as often too wide as too narrow.", "r²SCAN+U can choose the wrong magnetic order, or give one to a crystal that really has none."], "caution": "The crystal's structure or ground state is in some doubt; see the notes after the results.", "values": {"filled_shells": {"Fe 3d": {"electrons_per_atom": 5.9, "centre_eV": -5.15, "lower_mark_eV": -8.7, "upper_mark_eV": -1.3}, "P 3p": {"electrons_per_atom": 1.0, "centre_eV": -6.73, "lower_mark_eV": -8.4, "upper_mark_eV": -4.2}, "O 2p": {"electrons_per_atom": 5.1, "centre_eV": -4.53, "lower_mark_eV": -8.2, "upper_mark_eV": -2.2}}, "shares_within_0.3_eV_of_the_valence_band_top_percent": {"Fe 3d": 88, "O 2p": 9, "the rest": 2}, "shares_within_0.3_eV_of_the_conduction_band_bottom_percent": {"Fe 3d": 87, "O 2p": 11, "P 3p": 1, "the rest": 1}, "shares_of_the_highest_filled_state_percent": {"Fe 3d": 86, "O 2p": 11, "P 3p": 1, "the rest": 3}, "shares_of_the_lowest_empty_state_percent": {"Fe 3d": 88, "O 2p": 10, "P 3p": 1, "the rest": 1}}, "structure": {"cell": {"a": 5.371, "b": 8.454, "c": 8.719, "alpha": 93.58, "beta": 93.69, "gamma": 102.96}, "sites": [["Ca", "1a", -0.0028, -0.0014, -0.0012], ["Fe", "1a", 0.2941, 0.6834, 0.0133], ["Fe", "1a", 0.3868, 0.2424, 0.497], ["Fe", "1a", 0.7109, 0.3216, 0.0139], ["Fe", "1a", 0.7504, 0.7916, 0.5145], ["P", "1a", 0.1968, 0.3246, 0.1717], ["P", "1a", 0.2509, 0.8535, 0.3388], ["P", "1a", 0.7429, 0.6702, 0.8386], ["P", "1a", 0.8866, 0.18, 0.6745], ["O", "1a", 0.031, 0.7497, 0.8577], ["O", "1a", 0.1701, 0.2553, 0.6548], ["O", "1a", 0.1763, 0.8473, 0.1658], ["O", "1a", 0.1625, 0.4778, 0.0969], ["O", "1a", 0.3031, 0.0296, 0.4086], ["O", "1a", 0.3275, 0.3697, 0.336], ["O", "1a", 0.3538, 0.2271, 0.0761], ["O", "1a", 0.4916, 0.7844, 0.3579], ["O", "1a", 0.7208, 0.2765, 0.5876], ["O", "1a", 0.6133, 0.7931, 0.9272], ["O", "1a", 0.6461, 0.6501, 0.6661], ["O", "1a", 0.666, 0.508, 0.9074], ["O", "1a", 0.8235, 1.0008, 0.6101], ["O", "1a", 0.8449, 0.1817, 0.846], ["O", "1a", 0.9245, 0.213, 0.1683], ["O", "1a", 1.0344, 0.7493, 0.4205]], "relaxed_in": "r²SCAN+U (U = 2.5 eV on Fe)", "starting_structure": "a calculated one from the Materials Project"}, "ground_state": {"method": "r²SCAN+U", "program": "our DFT code", "energy_above_hull_meV_per_atom": 74, "magnetic_order": "ferrimagnetic"}, "notes_on_the_results": {"notes": ["The remaining notes are on the crystal's structure and ground state.", "The crystal's relaxation moved far from the starting structure.", "Its opposed Fe moments are equal, as in an antiferromagnet, and it counts as ferrimagnetic only because no symmetry relates their sites.", "The electrons with a U may settle in several states, and this is the lowest that a search found in this cell."]}, "run_times": {"this_property": ["Our DFT code, r²SCAN+U single point with density of states, 2 runs (25 atoms, 45 k-points, 539-point k-mesh for the density of states, spin-polarised): 6.5 to 10 min each on 16 vCPUs (AMD EPYC).", "Of these, the runs added for the analysis of the shells (methods run: r²SCAN+U) used 1.7 vCPU-hours.", "Of these, the runs added for the analysis of the band edges (methods run: r²SCAN+U) used 2.8 vCPU-hours.", "A calculation may also rest on runs that weren't added for it."]}}